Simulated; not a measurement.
{"material": "amorphous Hf₀.₅Mg₀.₅O₁.₂₉N₀.₁₄ on GaN", "family": "amorphous insulators on GaN and silicon carbide", "design": {"channel": "GaN", "host": "Mg", "guest": "Hf", "share": 0.5, "nitrogen": 0.1}, "what": "one periodic stack of amorphous Hf₀.₅Mg₀.₅O₁.₂₉N₀.₁₄ and GaN(0001), with two interfaces", "formula": "Ga120Hf24Mg24H18N128O69", "method": "Quenched from the melt with the learned potential PET-MAD, and partly relaxed in r²SCAN with the channel's inner planes held. The barriers use this stack's line-up, HSE06 edges for the channel, and dielectric-dependent PBE0 edges for the vibrating glass. The channel is two mirrored halves, whose backs are capped with hydrogen and face each other across a gap.", "check_against_measurements": {"summary": "Barriers for holes were compared with 18 photoemission values from three groups, mostly of simple oxides on GaN. A change of insulator within one group's values was 0.63 eV off, against 1.03 eV for predicting no change, but among the metal oxides alone it was hardly better than predicting no change. Barriers for electrons failed the same check (1.6 eV off, no better than no change), and oxynitrides, the interface's own dipole and the other properties are unchecked.", "properties": {"barrier for holes": {"bar": "missed, with an error in a change of 0.63 eV, where 0.5 was allowed and predicting no change gives 1.03", "least_change_taken_as_resolved": "0.65 eV"}}, "failed": {"barrier for electrons": "an error in a change of 1.63 eV, against a bar of 0.50 and 1.60 for predicting no change"}}, "known_limit": "Against 12 measured cases on GaN and SiC, ten of this method's conduction edges were within about 0.8 eV, as often high as low. MgO's was about 3 eV too low, and that of an oxide of Al and Ti 1.5 eV too high. So a change in the barrier for electrons between insulators was no better than predicting none.", "caveats": ["By our own rule, a cell is partly crystallised if its cations' strongest Bragg peak is over half a perfect crystal's. Glassy ones have 0.15 to 0.4 of it, and some lie between.", "The hybrid's gaps of these glasses can miss those of real films by about 2 eV either way. Silica's is 9.9 eV against a measured 8.9 (Afanas'ev and Stesmans, 2000), and MgO's barriers on GaN are 2.3 eV for holes and 0.1 for electrons, against a measured 1.2 and 2.8 (Supardan and colleagues, 2019)."], "why_null": "On GaN, this method put the conduction edge about 3 eV too low for MgO, and 1.5 eV too high for an oxide of Al and Ti, so it gives no barrier for electrons for insulators like those.", "against_photoemission": "This very pair wasn't compared. In the check's HfO₂ on GaN, the barrier for holes is 0.31 eV above the median of 2 series of measurements (whose values span 1.3 eV). In the check's MgO on GaN, the insulator's conduction edge over the channel's valence edge is 2.91 eV below one group's measured value, and the barrier for holes is 1.12 eV above one group's measured value. Nitrogen moves the valence edge, and this design may miss by another amount.", "quench_ps": 13.8, "partly_crystallised": false, "strongest_bragg_peak_of_the_cations": 0.434, "barriers_ev": {"electrons": null, "holes": 0.604}, "r2scan_gap_at_one_k_point_ev": 1.809, "largest_force_left_ev_angstrom": 0.122, "structure_from_learned_potential": {"lattice_angstrom": [[9.567, 5.524, 0.0], [-9.567, 5.524, 0.0], [0.0, 0.0, 44.389]], "sites_fractional": [["Ga", 0.9928, 0.4986, 0.6323], ["Ga", 0.1593, 0.8298, 0.6295], ["Ga", 0.9968, 0.0016, 0.6298], ["Ga", 0.1602, 0.3306, 0.6322], ["Ga", 0.3236, 0.6629, 0.6303], ["Ga", 0.3291, 0.1685, 0.6314], ["Ga", 0.4958, 0.5002, 0.632], ["Ga", 0.6607, 0.8324, 0.6317], ["Ga", 0.4962, 0.9999, 0.6306], ["Ga", 0.6607, 0.3351, 0.6318], ["Ga", 0.8254, 0.6655, 0.6336], ["Ga", 0.8292, 0.167, 0.6312], ["N", 0.1582, 0.663, 0.6165], ["N", 0.3284, 0.9992, 0.6174], ["N", 0.1637, 0.1679, 0.6166], ["N", 0.3281, 0.4974, 0.618], ["N", 0.4932, 0.8312, 0.6176], ["N", 0.496, 0.3347, 0.6171], ["N", 0.6613, 0.6664, 0.6178], ["N", 0.8272, 0.9991, 0.6172], ["N", 0.6621, 0.1683, 0.6177], ["N", 0.8278, 0.5004, 0.6182], ["N", 0.9923, 0.8308, 0.6175], ["N", 0.9958, 0.3339, 0.6177], ["Ga", 0.1654, 0.6658, 0.5728], ["Ga", 0.3329, 0.0002, 0.5732], ["Ga", 0.1667, 0.1673, 0.573], ["Ga", 0.3329, 0.4992, 0.5736], ["Ga", 0.4995, 0.8331, 0.5733], ["Ga", 0.4998, 0.3338, 0.5733], ["Ga", 0.6663, 0.6665, 0.5737], ["Ga", 0.8324, 0.9999, 0.5733], ["Ga", 0.6664, 0.1673, 0.5734], ["Ga", 0.8328, 0.5004, 0.5738], ["Ga", 0.9984, 0.8325, 0.5733], ["Ga", 0.9999, 0.3337, 0.5736], ["N", 0.0, 0.5, 0.5592], ["N", 0.1667, 0.8333, 0.5592], ["N", 0.0, 0.0, 0.5592], ["N", 0.1667, 0.3333, 0.5592], ["N", 0.3333, 0.6667, 0.5592], ["N", 0.3333, 0.1667, 0.5592], ["N", 0.5, 0.5, 0.5592], ["N", 0.6667, 0.8333, 0.5592], ["N", 0.5, 0.0, 0.5592], ["N", 0.6667, 0.3333, 0.5592], ["N", 0.8333, 0.6667, 0.5592], ["N", 0.8333, 0.1667, 0.5592], ["Ga", 0.0, 0.5, 0.5151], ["Ga", 0.1667, 0.8333, 0.5151], ["Ga", 0.0, 0.0, 0.5151], ["Ga", 0.1667, 0.3333, 0.5151], ["Ga", 0.3333, 0.6667, 0.5151], ["Ga", 0.3333, 0.1667, 0.5151], ["Ga", 0.5, 0.5, 0.5151], ["Ga", 0.6667, 0.8333, 0.5151], ["Ga", 0.5, 0.0, 0.5151], ["Ga", 0.6667, 0.3333, 0.5151], ["Ga", 0.8333, 0.6667, 0.5151], ["Ga", 0.8333, 0.1667, 0.5151], ["N", 0.1667, 0.6667, 0.5006], ["N", 0.3333, 1.0, 0.5006], ["N", 0.1667, 0.1667, 0.5006], ["N", 0.3333, 0.5, 0.5006], ["N", 0.5, 0.8333, 0.5006], ["N", 0.5, 0.3333, 0.5006], ["N", 0.6667, 0.6667, 0.5006], ["N", 0.8333, 1.0, 0.5006], ["N", 0.6667, 0.1667, 0.5006], ["N", 0.8333, 0.5, 0.5006], ["N", 0.0, 0.8333, 0.5006], ["N", 1.0, 0.3333, 0.5006], ["Ga", 0.1667, 0.6667, 0.4566], ["Ga", 0.3333, 1.0, 0.4566], ["Ga", 0.1667, 0.1667, 0.4566], ["Ga", 0.3333, 0.5, 0.4566], ["Ga", 0.5, 0.8333, 0.4566], ["Ga", 0.5, 0.3333, 0.4566], ["Ga", 0.6667, 0.6667, 0.4566], ["Ga", 0.8333, 1.0, 0.4566], ["Ga", 0.6667, 0.1667, 0.4566], ["Ga", 0.8333, 0.5, 0.4566], ["Ga", 0.0, 0.8333, 0.4566], ["Ga", 1.0, 0.3333, 0.4566], ["N", 0.0, 0.5, 0.4421], ["N", 0.1667, 0.8333, 0.4421], ["N", 0.0, 0.0, 0.4421], ["N", 0.1667, 0.3333, 0.4421], ["N", 0.3333, 0.6667, 0.4421], ["N", 0.3333, 0.1667, 0.4421], ["N", 0.5, 0.5, 0.4421], ["N", 0.6667, 0.8333, 0.4421], ["N", 0.5, 0.0, 0.4421], ["N", 0.6667, 0.3333, 0.4421], ["N", 0.8333, 0.6667, 0.4421], ["N", 0.8333, 0.1667, 0.4421], ["Ga", 0.0, 0.5, 0.398], ["Ga", 0.1667, 0.8333, 0.398], ["Ga", 0.0, 0.0, 0.398], ["Ga", 0.1667, 0.3333, 0.398], ["Ga", 0.3333, 0.6667, 0.398], ["Ga", 0.3333, 0.1667, 0.398], ["Ga", 0.5, 0.5, 0.398], ["Ga", 0.6667, 0.8333, 0.398], ["Ga", 0.5, 0.0, 0.398], ["Ga", 0.6667, 0.3333, 0.398], ["Ga", 0.8333, 0.6667, 0.398], ["Ga", 0.8333, 0.1667, 0.398], ["N", 0.1667, 0.6667, 0.3836], ["N", 0.3333, 1.0, 0.3836], ["N", 0.1667, 0.1667, 0.3836], ["N", 0.3333, 0.5, 0.3836], ["N", 0.5, 0.8333, 0.3836], ["N", 0.5, 0.3333, 0.3836], ["N", 0.6667, 0.6667, 0.3836], ["N", 0.8333, 1.0, 0.3836], ["N", 0.6667, 0.1667, 0.3836], ["N", 0.8333, 0.5, 0.3836], ["N", 0.0, 0.8333, 0.3836], ["N", 1.0, 0.3333, 0.3836], ["H", 0.3333, 1.0, 0.3606], ["H", 0.1667, 0.1667, 0.3606], ["H", 0.3333, 0.5, 0.3606], ["H", 0.5, 0.8333, 0.3606], ["H", 0.6667, 0.6667, 0.3606], ["H", 0.6667, 0.1667, 0.3606], ["H", 0.8333, 0.5, 0.3606], ["H", 0.0, 0.8333, 0.3606], ["H", 1.0, 0.3333, 0.3606], ["Ga", 0.0023, 0.5039, 0.9998], ["Ga", 0.1699, 0.836, 0.9988], ["Ga", 0.0013, 0.0022, 0.9991], ["Ga", 0.1698, 0.3342, 0.0006], ["Ga", 0.3348, 0.6667, 0.0022], ["Ga", 0.3358, 0.1686, 0.9999], ["Ga", 0.5023, 0.4999, 0.0019], ["Ga", 0.6696, 0.8371, 0.0017], ["Ga", 0.5025, 0.0033, 0.001], ["Ga", 0.6709, 0.337, 0.9975], ["Ga", 0.8396, 0.6682, 0.9982], ["Ga", 0.8352, 0.169, 0.0006], ["N", 0.1692, 0.6705, 0.0146], ["N", 0.3348, 0.0018, 0.014], ["N", 0.1677, 0.1669, 0.0144], ["N", 0.3355, 0.5002, 0.0153], ["N", 0.5022, 0.8352, 0.0151], ["N", 0.5031, 0.3333, 0.0142], ["N", 0.6715, 0.6691, 0.0136], ["N", 0.8362, 0.0026, 0.0147], ["N", 0.6689, 0.1704, 0.0142], ["N", 0.8358, 0.503, 0.0143], ["N", 0.0032, 0.8359, 0.0134], ["N", 0.0031, 0.3359, 0.0141], ["Ga", 0.1664, 0.6673, 0.0585], ["Ga", 0.3331, 0.0, 0.0583], ["Ga", 0.1667, 0.1663, 0.0584], ["Ga", 0.3334, 0.4997, 0.0591], ["Ga", 0.5004, 0.8338, 0.059], ["Ga", 0.5009, 0.3327, 0.0583], ["Ga", 0.6681, 0.667, 0.0583], ["Ga", 0.8344, 0.0008, 0.0587], ["Ga", 0.6672, 0.1679, 0.0583], ["Ga", 0.8333, 0.5003, 0.058], ["Ga", 0.0003, 0.8335, 0.0578], ["Ga", 0.0004, 0.3339, 0.0583], ["N", 0.0, 0.5, 0.0729], ["N", 0.1667, 0.8333, 0.0729], ["N", 0.0, 0.0, 0.0729], ["N", 0.1667, 0.3333, 0.0729], ["N", 0.3333, 0.6667, 0.0729], ["N", 0.3333, 0.1667, 0.0729], ["N", 0.5, 0.5, 0.0729], ["N", 0.6667, 0.8333, 0.0729], ["N", 0.5, 0.0, 0.0729], ["N", 0.6667, 0.3333, 0.0729], ["N", 0.8333, 0.6667, 0.0729], ["N", 0.8333, 0.1667, 0.0729], ["Ga", 0.0, 0.5, 0.117], ["Ga", 0.1667, 0.8333, 0.117], ["Ga", 0.0, 0.0, 0.117], ["Ga", 0.1667, 0.3333, 0.117], ["Ga", 0.3333, 0.6667, 0.117], ["Ga", 0.3333, 0.1667, 0.117], ["Ga", 0.5, 0.5, 0.117], ["Ga", 0.6667, 0.8333, 0.117], ["Ga", 0.5, 0.0, 0.117], ["Ga", 0.6667, 0.3333, 0.117], ["Ga", 0.8333, 0.6667, 0.117], ["Ga", 0.8333, 0.1667, 0.117], ["N", 0.1667, 0.6667, 0.1314], ["N", 0.3333, 1.0, 0.1314], ["N", 0.1667, 0.1667, 0.1314], ["N", 0.3333, 0.5, 0.1314], ["N", 0.5, 0.8333, 0.1314], ["N", 0.5, 0.3333, 0.1314], ["N", 0.6667, 0.6667, 0.1314], ["N", 0.8333, 1.0, 0.1314], ["N", 0.6667, 0.1667, 0.1314], ["N", 0.8333, 0.5, 0.1314], ["N", 0.0, 0.8333, 0.1314], ["N", 1.0, 0.3333, 0.1314], ["Ga", 0.1667, 0.6667, 0.1755], ["Ga", 0.3333, 1.0, 0.1755], ["Ga", 0.1667, 0.1667, 0.1755], ["Ga", 0.3333, 0.5, 0.1755], ["Ga", 0.5, 0.8333, 0.1755], ["Ga", 0.5, 0.3333, 0.1755], ["Ga", 0.6667, 0.6667, 0.1755], ["Ga", 0.8333, 1.0, 0.1755], ["Ga", 0.6667, 0.1667, 0.1755], ["Ga", 0.8333, 0.5, 0.1755], ["Ga", 0.0, 0.8333, 0.1755], ["Ga", 1.0, 0.3333, 0.1755], ["N", 0.0, 0.5, 0.1899], ["N", 0.1667, 0.8333, 0.1899], ["N", 0.0, 0.0, 0.1899], ["N", 0.1667, 0.3333, 0.1899], ["N", 0.3333, 0.6667, 0.1899], ["N", 0.3333, 0.1667, 0.1899], ["N", 0.5, 0.5, 0.1899], ["N", 0.6667, 0.8333, 0.1899], ["N", 0.5, 0.0, 0.1899], ["N", 0.6667, 0.3333, 0.1899], ["N", 0.8333, 0.6667, 0.1899], ["N", 0.8333, 0.1667, 0.1899], ["Ga", 0.0, 0.5, 0.234], ["Ga", 0.1667, 0.8333, 0.234], ["Ga", 0.0, 0.0, 0.234], ["Ga", 0.1667, 0.3333, 0.234], ["Ga", 0.3333, 0.6667, 0.234], ["Ga", 0.3333, 0.1667, 0.234], ["Ga", 0.5, 0.5, 0.234], ["Ga", 0.6667, 0.8333, 0.234], ["Ga", 0.5, 0.0, 0.234], ["Ga", 0.6667, 0.3333, 0.234], ["Ga", 0.8333, 0.6667, 0.234], ["Ga", 0.8333, 0.1667, 0.234], ["N", 0.1667, 0.6667, 0.2485], ["N", 0.3333, 1.0, 0.2485], ["N", 0.1667, 0.1667, 0.2485], ["N", 0.3333, 0.5, 0.2485], ["N", 0.5, 0.8333, 0.2485], ["N", 0.5, 0.3333, 0.2485], ["N", 0.6667, 0.6667, 0.2485], ["N", 0.8333, 1.0, 0.2485], ["N", 0.6667, 0.1667, 0.2485], ["N", 0.8333, 0.5, 0.2485], ["N", 0.0, 0.8333, 0.2485], ["N", 1.0, 0.3333, 0.2485], ["H", 0.3333, 1.0, 0.2714], ["H", 0.1667, 0.1667, 0.2714], ["H", 0.3333, 0.5, 0.2714], ["H", 0.5, 0.8333, 0.2714], ["H", 0.6667, 0.6667, 0.2714], ["H", 0.6667, 0.1667, 0.2714], ["H", 0.8333, 0.5, 0.2714], ["H", 0.0, 0.8333, 0.2714], ["H", 1.0, 0.3333, 0.2714], ["Mg", 0.8174, 0.4984, 0.7], ["O", 0.5132, 0.3732, 0.9052], ["Hf", 0.5065, 0.6719, 0.9338], ["O", 0.6167, 0.2848, 0.7818], ["Hf", 0.152, 0.652, 0.701], ["N", 0.6894, 0.2093, 0.8439], ["O", 0.3177, 0.3352, 0.7212], ["Hf", 0.7034, 0.8463, 0.8335], ["O", 0.3214, 0.1714, 0.9581], ["O", 0.8712, 0.0463, 0.8446], ["O", 0.9974, 0.0808, 0.7907], ["O", 0.1684, 0.3768, 0.7944], ["Mg", 0.4732, 0.8197, 0.693], ["Mg", 0.3348, 0.822, 0.9397], ["Mg", 0.2851, 0.3331, 0.765], ["Mg", 0.2204, 0.9355, 0.8708], ["Hf", 0.357, 0.5189, 0.819], ["O", 0.5768, 0.9189, 0.8513], ["Hf", 0.0259, 0.4794, 0.8803], ["O", 0.6996, 0.1733, 0.906], ["O", 0.6472, 0.5083, 0.7253], ["O", 0.8508, 0.4673, 0.8998], ["Mg", 0.0618, 0.4309, 0.7642], ["O", 0.8137, 0.6635, 0.6753], ["O", 0.6718, 0.8449, 0.9587], ["Mg", 0.8238, 0.0077, 0.6925], ["O", 0.1541, 0.8212, 0.6718], ["Mg", 0.5498, 0.5271, 0.8746], ["O", 0.8495, 0.0183, 0.9071], ["N", 0.3323, 0.1741, 0.6739], ["O", 0.996, 0.0027, 0.9569], ["O", 0.1078, 0.6114, 0.7778], ["Hf", 0.1234, 0.9976, 0.8001], ["Mg", 0.5227, 0.8297, 0.7714], ["Mg", 0.8283, 0.8318, 0.9379], ["O", 0.4954, 0.4988, 0.6747], ["N", 0.6681, 0.4468, 0.8452], ["O", 0.0507, 0.7882, 0.8159], ["Hf", 0.7126, 0.1857, 0.7595], ["O", 0.7967, 0.3098, 0.7228], ["Hf", 0.6503, 0.686, 0.7062], ["N", 0.3076, 0.8449, 0.848], ["O", 0.7122, 0.9302, 0.7925], ["Hf", 0.9812, 0.2252, 0.8151], ["O", 0.4673, 0.6667, 0.7164], ["O", 0.7012, 0.017, 0.7344], ["O", 0.0148, 0.3497, 0.9132], ["O", 0.6914, 0.3586, 0.9569], ["O", 0.7226, 0.7002, 0.8101], ["O", 0.6624, 0.6644, 0.9122], ["Mg", 0.9821, 0.831, 0.695], ["Mg", 0.8463, 0.3448, 0.937], ["O", 0.4992, 0.4975, 0.9595], ["Hf", 0.1453, 0.1581, 0.7006], ["O", 0.1558, 0.9898, 0.7159], ["O", 0.1794, 0.1788, 0.9061], ["N", 0.4936, 0.8311, 0.9112], ["Hf", 0.6545, 0.5753, 0.7744], ["Hf", 0.3395, 0.332, 0.9329], ["O", 0.8387, 0.8075, 0.8605], ["O", 0.18, 0.3368, 0.9582], ["O", 0.8225, 0.167, 0.6728], ["O", 0.1348, 0.4813, 0.7225], ["Hf", 0.0126, 0.7171, 0.7667], ["Hf", 0.4879, 0.0414, 0.8369], ["Mg", 0.1718, 0.5016, 0.9381], ["O", 0.2224, 0.5659, 0.8496], ["O", 0.3729, 0.1131, 0.8124], ["Hf", 0.9769, 0.9869, 0.878], ["O", 0.6629, 0.7395, 0.7536], ["Hf", 0.3165, 0.9924, 0.6949], ["O", 0.9846, 0.4989, 0.6746], ["Hf", 0.6579, 0.011, 0.9333], ["Hf", 0.3913, 0.0805, 0.7679], ["O", 0.5117, 0.6625, 0.8506], ["Hf", 0.398, 0.7479, 0.8711], ["Mg", 0.8547, 0.6634, 0.8361], ["O", 0.4964, 0.001, 0.6732], ["O", 0.1493, 0.323, 0.6743], ["Mg", 0.6775, 0.5102, 0.9367], ["N", 0.8783, 0.2849, 0.7868], ["O", 0.1777, 0.8424, 0.956], ["O", 0.9844, 0.1435, 0.725], ["O", 0.1369, 0.0517, 0.8465], ["O", 0.6504, 0.3365, 0.6746], ["O", 0.0122, 0.5129, 0.9585], ["O", 0.2491, 0.1485, 0.7697], ["Hf", 0.7766, 0.3823, 0.8175], ["O", 0.9988, 0.0119, 0.6711], ["O", 0.962, 0.8672, 0.7683], ["Mg", 0.9745, 0.3221, 0.6979], ["O", 0.9691, 0.5428, 0.8381], ["O", 0.3703, 0.3786, 0.8473], ["O", 0.8304, 0.5582, 0.783], ["O", 0.651, 0.8358, 0.6737], ["O", 0.8305, 0.1642, 0.9584], ["O", 0.2998, 0.6522, 0.6718], ["Mg", 0.0181, 0.6723, 0.9351], ["Mg", 0.4805, 0.3267, 0.8187], ["N", 0.4276, 0.1232, 0.8719], ["O", 0.9819, 0.3077, 0.8546], ["Mg", 0.2993, 0.2114, 0.8699], ["O", 0.5234, 0.012, 0.7802], ["O", 0.9904, 0.6689, 0.7218], ["O", 0.3544, 0.5117, 0.9103], ["O", 0.3196, 0.8301, 0.7175], ["O", 0.1718, 0.6522, 0.9056], ["O", 0.3374, 0.6616, 0.9604], ["Mg", 0.1607, 0.0046, 0.9385], ["Hf", 0.1773, 0.6847, 0.82], ["O", 0.8378, 0.8617, 0.7154], ["Mg", 0.3124, 0.4958, 0.6976], ["Mg", 0.7992, 0.1418, 0.8717], ["Hf", 0.6258, 0.2903, 0.8813], ["O", 0.0679, 0.8906, 0.9008], ["O", 0.3688, 0.6939, 0.7995], ["Mg", 0.6631, 0.1726, 0.6918], ["Mg", 0.0034, 0.1803, 0.9354], ["Hf", 0.8436, 0.9557, 0.757], ["O", 0.2186, 0.898, 0.773], ["Hf", 0.4867, 0.3351, 0.6997], ["N", 0.4575, 0.459, 0.7882], ["O", 0.4753, 0.1523, 0.7241], ["O", 0.8513, 0.6773, 0.9555], ["O", 0.5026, 0.9907, 0.9592]]}, "structure_after_r2scan": {"lattice_angstrom": [[9.567, 5.524, 0.0], [-9.567, 5.524, 0.0], [0.0, 0.0, 44.389]], "sites_fractional": [["Ga", 0.9949, 0.4985, 0.6326], ["Ga", 0.1613, 0.8297, 0.6299], ["Ga", 0.9986, 0.0015, 0.6302], ["Ga", 0.1625, 0.3308, 0.6325], ["Ga", 0.3258, 0.6627, 0.6306], ["Ga", 0.3312, 0.1686, 0.632], ["Ga", 0.498, 0.5002, 0.6324], ["Ga", 0.663, 0.8326, 0.6322], ["Ga", 0.4982, 0.9997, 0.631], ["Ga", 0.6629, 0.3352, 0.632], ["Ga", 0.8275, 0.6654, 0.6339], ["Ga", 0.8315, 0.1669, 0.6316], ["N", 0.1603, 0.6631, 0.6167], ["N", 0.3304, 0.9991, 0.6176], ["N", 0.1654, 0.1678, 0.6167], ["N", 0.3305, 0.4976, 0.618], ["N", 0.4954, 0.8312, 0.6177], ["N", 0.4983, 0.3351, 0.6173], ["N", 0.6634, 0.6667, 0.618], ["N", 0.829, 0.9991, 0.6174], ["N", 0.6642, 0.1683, 0.6178], ["N", 0.8299, 0.5006, 0.6182], ["N", 0.9944, 0.831, 0.6177], ["N", 0.9978, 0.3339, 0.6178], ["Ga", 0.1655, 0.6657, 0.5731], ["Ga", 0.3331, 0.0003, 0.5735], ["Ga", 0.1669, 0.1673, 0.5733], ["Ga", 0.3331, 0.4991, 0.5738], ["Ga", 0.4997, 0.8331, 0.5736], ["Ga", 0.5, 0.3338, 0.5736], ["Ga", 0.6665, 0.6666, 0.574], ["Ga", 0.8325, 0.9999, 0.5735], ["Ga", 0.6666, 0.1674, 0.5737], ["Ga", 0.8331, 0.5005, 0.5741], ["Ga", 0.9985, 0.8325, 0.5736], ["Ga", 0.0001, 0.3337, 0.5738], ["N", 0.0, 0.5, 0.5592], ["N", 0.1667, 0.8333, 0.5592], ["N", 0.0, 0.0, 0.5592], ["N", 0.1667, 0.3333, 0.5592], ["N", 0.3333, 0.6667, 0.5592], ["N", 0.3333, 0.1667, 0.5592], ["N", 0.5, 0.5, 0.5592], ["N", 0.6667, 0.8333, 0.5592], ["N", 0.5, 0.0, 0.5592], ["N", 0.6667, 0.3333, 0.5592], ["N", 0.8333, 0.6667, 0.5592], ["N", 0.8333, 0.1667, 0.5592], ["Ga", 0.0, 0.5, 0.5151], ["Ga", 0.1667, 0.8333, 0.5151], ["Ga", 0.0, 0.0, 0.5151], ["Ga", 0.1667, 0.3333, 0.5151], ["Ga", 0.3333, 0.6667, 0.5151], ["Ga", 0.3333, 0.1667, 0.5151], ["Ga", 0.5, 0.5, 0.5151], ["Ga", 0.6667, 0.8333, 0.5151], ["Ga", 0.5, 0.0, 0.5151], ["Ga", 0.6667, 0.3333, 0.5151], ["Ga", 0.8333, 0.6667, 0.5151], ["Ga", 0.8333, 0.1667, 0.5151], ["N", 0.1667, 0.6667, 0.5006], ["N", 0.3333, 1.0, 0.5006], ["N", 0.1667, 0.1667, 0.5006], ["N", 0.3333, 0.5, 0.5006], ["N", 0.5, 0.8333, 0.5006], ["N", 0.5, 0.3333, 0.5006], ["N", 0.6667, 0.6667, 0.5006], ["N", 0.8333, 1.0, 0.5006], ["N", 0.6667, 0.1667, 0.5006], ["N", 0.8333, 0.5, 0.5006], ["N", 0.0, 0.8333, 0.5006], ["N", 1.0, 0.3333, 0.5006], ["Ga", 0.1667, 0.6667, 0.4566], ["Ga", 0.3333, 1.0, 0.4566], ["Ga", 0.1667, 0.1667, 0.4566], ["Ga", 0.3333, 0.5, 0.4566], ["Ga", 0.5, 0.8333, 0.4566], ["Ga", 0.5, 0.3333, 0.4566], ["Ga", 0.6667, 0.6667, 0.4566], ["Ga", 0.8333, 1.0, 0.4566], ["Ga", 0.6667, 0.1667, 0.4566], ["Ga", 0.8333, 0.5, 0.4566], ["Ga", 0.0, 0.8333, 0.4566], ["Ga", 1.0, 0.3333, 0.4566], ["N", 0.0, 0.5, 0.4421], ["N", 0.1667, 0.8333, 0.4421], ["N", 0.0, 0.0, 0.4421], ["N", 0.1667, 0.3333, 0.4421], ["N", 0.3333, 0.6667, 0.4421], ["N", 0.3333, 0.1667, 0.4421], ["N", 0.5, 0.5, 0.4421], ["N", 0.6667, 0.8333, 0.4421], ["N", 0.5, 0.0, 0.4421], ["N", 0.6667, 0.3333, 0.4421], ["N", 0.8333, 0.6667, 0.4421], ["N", 0.8333, 0.1667, 0.4421], ["Ga", 0.0, 0.5, 0.398], ["Ga", 0.1667, 0.8333, 0.398], ["Ga", 0.0, 0.0, 0.398], ["Ga", 0.1667, 0.3333, 0.398], ["Ga", 0.3333, 0.6667, 0.398], ["Ga", 0.3333, 0.1667, 0.398], ["Ga", 0.5, 0.5, 0.398], ["Ga", 0.6667, 0.8333, 0.398], ["Ga", 0.5, 0.0, 0.398], ["Ga", 0.6667, 0.3333, 0.398], ["Ga", 0.8333, 0.6667, 0.398], ["Ga", 0.8333, 0.1667, 0.398], ["N", 0.1667, 0.6667, 0.3836], ["N", 0.3333, 1.0, 0.3836], ["N", 0.1667, 0.1667, 0.3836], ["N", 0.3333, 0.5, 0.3836], ["N", 0.5, 0.8333, 0.3836], ["N", 0.5, 0.3333, 0.3836], ["N", 0.6667, 0.6667, 0.3836], ["N", 0.8333, 1.0, 0.3836], ["N", 0.6667, 0.1667, 0.3836], ["N", 0.8333, 0.5, 0.3836], ["N", 0.0, 0.8333, 0.3836], ["N", 1.0, 0.3333, 0.3836], ["H", 0.3333, 1.0, 0.3606], ["H", 0.1667, 0.1667, 0.3606], ["H", 0.3333, 0.5, 0.3606], ["H", 0.5, 0.8333, 0.3606], ["H", 0.6667, 0.6667, 0.3606], ["H", 0.6667, 0.1667, 0.3606], ["H", 0.8333, 0.5, 0.3606], ["H", 0.0, 0.8333, 0.3606], ["H", 1.0, 0.3333, 0.3606], ["Ga", 0.0028, 0.5017, 0.0001], ["Ga", 0.1713, 0.8341, 0.9993], ["Ga", 0.0023, 0.0003, 0.9994], ["Ga", 0.1705, 0.3322, 0.0006], ["Ga", 0.3358, 0.6652, 0.0023], ["Ga", 0.3366, 0.1673, 0.0001], ["Ga", 0.5027, 0.4981, 0.0019], ["Ga", 0.67, 0.835, 0.0015], ["Ga", 0.5033, 0.0016, 0.0007], ["Ga", 0.6718, 0.3353, 0.9978], ["Ga", 0.8405, 0.6668, 0.9983], ["Ga", 0.8356, 0.1666, 0.0007], ["N", 0.1701, 0.6686, 0.0148], ["N", 0.3362, 0.0007, 0.0142], ["N", 0.1685, 0.1654, 0.0147], ["N", 0.336, 0.4983, 0.0154], ["N", 0.5032, 0.8339, 0.0152], ["N", 0.504, 0.332, 0.0144], ["N", 0.6721, 0.6674, 0.0137], ["N", 0.8367, 0.0004, 0.0148], ["N", 0.6696, 0.1684, 0.0143], ["N", 0.8367, 0.5017, 0.0145], ["N", 0.0042, 0.8342, 0.0137], ["N", 0.0035, 0.3337, 0.0142], ["Ga", 0.1665, 0.6671, 0.0585], ["Ga", 0.3333, 0.9999, 0.0582], ["Ga", 0.1667, 0.1663, 0.0584], ["Ga", 0.3333, 0.4994, 0.059], ["Ga", 0.5005, 0.8338, 0.0588], ["Ga", 0.5009, 0.3326, 0.0582], ["Ga", 0.6682, 0.6669, 0.0582], ["Ga", 0.8343, 0.0005, 0.0586], ["Ga", 0.6671, 0.1677, 0.0581], ["Ga", 0.8334, 0.5003, 0.058], ["Ga", 0.0004, 0.8332, 0.0578], ["Ga", 0.0005, 0.3338, 0.0582], ["N", 0.0, 0.5, 0.0729], ["N", 0.1667, 0.8333, 0.0729], ["N", 0.0, 0.0, 0.0729], ["N", 0.1667, 0.3333, 0.0729], ["N", 0.3333, 0.6667, 0.0729], ["N", 0.3333, 0.1667, 0.0729], ["N", 0.5, 0.5, 0.0729], ["N", 0.6667, 0.8333, 0.0729], ["N", 0.5, 0.0, 0.0729], ["N", 0.6667, 0.3333, 0.0729], ["N", 0.8333, 0.6667, 0.0729], ["N", 0.8333, 0.1667, 0.0729], ["Ga", 0.0, 0.5, 0.117], ["Ga", 0.1667, 0.8333, 0.117], ["Ga", 0.0, 0.0, 0.117], ["Ga", 0.1667, 0.3333, 0.117], ["Ga", 0.3333, 0.6667, 0.117], ["Ga", 0.3333, 0.1667, 0.117], ["Ga", 0.5, 0.5, 0.117], ["Ga", 0.6667, 0.8333, 0.117], ["Ga", 0.5, 0.0, 0.117], ["Ga", 0.6667, 0.3333, 0.117], ["Ga", 0.8333, 0.6667, 0.117], ["Ga", 0.8333, 0.1667, 0.117], ["N", 0.1667, 0.6667, 0.1314], ["N", 0.3333, 1.0, 0.1314], ["N", 0.1667, 0.1667, 0.1314], ["N", 0.3333, 0.5, 0.1314], ["N", 0.5, 0.8333, 0.1314], ["N", 0.5, 0.3333, 0.1314], ["N", 0.6667, 0.6667, 0.1314], ["N", 0.8333, 1.0, 0.1314], ["N", 0.6667, 0.1667, 0.1314], ["N", 0.8333, 0.5, 0.1314], ["N", 0.0, 0.8333, 0.1314], ["N", 1.0, 0.3333, 0.1314], ["Ga", 0.1667, 0.6667, 0.1755], ["Ga", 0.3333, 1.0, 0.1755], ["Ga", 0.1667, 0.1667, 0.1755], ["Ga", 0.3333, 0.5, 0.1755], ["Ga", 0.5, 0.8333, 0.1755], ["Ga", 0.5, 0.3333, 0.1755], ["Ga", 0.6667, 0.6667, 0.1755], ["Ga", 0.8333, 1.0, 0.1755], ["Ga", 0.6667, 0.1667, 0.1755], ["Ga", 0.8333, 0.5, 0.1755], ["Ga", 0.0, 0.8333, 0.1755], ["Ga", 1.0, 0.3333, 0.1755], ["N", 0.0, 0.5, 0.1899], ["N", 0.1667, 0.8333, 0.1899], ["N", 0.0, 0.0, 0.1899], ["N", 0.1667, 0.3333, 0.1899], ["N", 0.3333, 0.6667, 0.1899], ["N", 0.3333, 0.1667, 0.1899], ["N", 0.5, 0.5, 0.1899], ["N", 0.6667, 0.8333, 0.1899], ["N", 0.5, 0.0, 0.1899], ["N", 0.6667, 0.3333, 0.1899], ["N", 0.8333, 0.6667, 0.1899], ["N", 0.8333, 0.1667, 0.1899], ["Ga", 0.0, 0.5, 0.234], ["Ga", 0.1667, 0.8333, 0.234], ["Ga", 0.0, 0.0, 0.234], ["Ga", 0.1667, 0.3333, 0.234], ["Ga", 0.3333, 0.6667, 0.234], ["Ga", 0.3333, 0.1667, 0.234], ["Ga", 0.5, 0.5, 0.234], ["Ga", 0.6667, 0.8333, 0.234], ["Ga", 0.5, 0.0, 0.234], ["Ga", 0.6667, 0.3333, 0.234], ["Ga", 0.8333, 0.6667, 0.234], ["Ga", 0.8333, 0.1667, 0.234], ["N", 0.1667, 0.6667, 0.2485], ["N", 0.3333, 1.0, 0.2485], ["N", 0.1667, 0.1667, 0.2485], ["N", 0.3333, 0.5, 0.2485], ["N", 0.5, 0.8333, 0.2485], ["N", 0.5, 0.3333, 0.2485], ["N", 0.6667, 0.6667, 0.2485], ["N", 0.8333, 1.0, 0.2485], ["N", 0.6667, 0.1667, 0.2485], ["N", 0.8333, 0.5, 0.2485], ["N", 0.0, 0.8333, 0.2485], ["N", 1.0, 0.3333, 0.2485], ["H", 0.3333, 1.0, 0.2714], ["H", 0.1667, 0.1667, 0.2714], ["H", 0.3333, 0.5, 0.2714], ["H", 0.5, 0.8333, 0.2714], ["H", 0.6667, 0.6667, 0.2714], ["H", 0.6667, 0.1667, 0.2714], ["H", 0.8333, 0.5, 0.2714], ["H", 0.0, 0.8333, 0.2714], ["H", 1.0, 0.3333, 0.2714], ["Mg", 0.8224, 0.4978, 0.7002], ["O", 0.5155, 0.3686, 0.9054], ["Hf", 0.5077, 0.6655, 0.9336], ["O", 0.6236, 0.2801, 0.783], ["Hf", 0.1558, 0.6503, 0.7013], ["N", 0.6954, 0.2056, 0.8449], ["O", 0.3232, 0.3341, 0.7213], ["Hf", 0.7131, 0.8433, 0.8338], ["O", 0.3233, 0.1695, 0.9586], ["O", 0.8805, 0.0435, 0.8455], ["O", 0.0053, 0.0775, 0.7912], ["O", 0.1764, 0.3735, 0.795], ["Mg", 0.4767, 0.8186, 0.6935], ["Mg", 0.3336, 0.8135, 0.9391], ["Mg", 0.2941, 0.3309, 0.7652], ["Mg", 0.2274, 0.931, 0.8719], ["Hf", 0.3643, 0.5147, 0.8195], ["O", 0.5866, 0.9162, 0.8511], ["Hf", 0.0301, 0.4768, 0.881], ["O", 0.7048, 0.168, 0.9064], ["O", 0.653, 0.5072, 0.7255], ["O", 0.8513, 0.4602, 0.9004], ["Mg", 0.0704, 0.4284, 0.7645], ["O", 0.8178, 0.6632, 0.6756], ["O", 0.673, 0.8391, 0.9588], ["Mg", 0.8276, 0.0079, 0.6936], ["O", 0.1575, 0.8208, 0.6719], ["Mg", 0.5618, 0.5232, 0.8739], ["O", 0.8548, 0.0106, 0.9079], ["N", 0.3365, 0.1737, 0.6742], ["O", 0.9987, 0.9989, 0.9575], ["O", 0.1157, 0.6081, 0.7784], ["Hf", 0.1311, 0.9941, 0.8002], ["Mg", 0.5313, 0.8247, 0.7721], ["Mg", 0.831, 0.829, 0.9372], ["O", 0.4997, 0.4991, 0.6749], ["N", 0.6752, 0.4431, 0.8454], ["O", 0.0588, 0.7845, 0.816], ["Hf", 0.7198, 0.1849, 0.7597], ["O", 0.8024, 0.3099, 0.723], ["Hf", 0.6553, 0.686, 0.7066], ["N", 0.3146, 0.8411, 0.8487], ["O", 0.7214, 0.9279, 0.7932], ["Hf", 0.9889, 0.2218, 0.8152], ["O", 0.4721, 0.6662, 0.717], ["O", 0.711, 0.0163, 0.7347], ["O", 0.0163, 0.3436, 0.9134], ["O", 0.6947, 0.3558, 0.9574], ["O", 0.7317, 0.6975, 0.8105], ["O", 0.6641, 0.6585, 0.9123], ["Mg", 0.9871, 0.8303, 0.6955], ["Mg", 0.848, 0.3389, 0.9372], ["O", 0.5008, 0.4929, 0.9598], ["Hf", 0.1501, 0.158, 0.7006], ["O", 0.1606, 0.9903, 0.7162], ["O", 0.1835, 0.1725, 0.9061], ["N", 0.4962, 0.8252, 0.9112], ["Hf", 0.6636, 0.5758, 0.7745], ["Hf", 0.3413, 0.3276, 0.9324], ["O", 0.8456, 0.8023, 0.8614], ["O", 0.1808, 0.3315, 0.9585], ["O", 0.826, 0.1663, 0.6731], ["O", 0.1404, 0.4811, 0.7225], ["Hf", 0.0196, 0.7131, 0.7673], ["Hf", 0.4948, 0.038, 0.8372], ["Mg", 0.1735, 0.4966, 0.9383], ["O", 0.2302, 0.5644, 0.8506], ["O", 0.3792, 0.1079, 0.8127], ["Hf", 0.9839, 0.9824, 0.8781], ["O", 0.6681, 0.7388, 0.754], ["Hf", 0.3201, 0.9917, 0.6953], ["O", 0.9886, 0.4979, 0.6747], ["Hf", 0.6585, 0.0047, 0.9332], ["Hf", 0.3986, 0.0756, 0.7682], ["O", 0.5227, 0.6578, 0.8506], ["Hf", 0.4117, 0.7469, 0.87], ["Mg", 0.8623, 0.6597, 0.8362], ["O", 0.5002, 0.0005, 0.6734], ["O", 0.154, 0.3234, 0.6743], ["Mg", 0.6801, 0.5058, 0.9366], ["N", 0.8858, 0.2808, 0.787], ["O", 0.1803, 0.8389, 0.9568], ["O", 0.9924, 0.1475, 0.7252], ["O", 0.1441, 0.045, 0.8469], ["O", 0.6554, 0.3371, 0.6746], ["O", 0.0126, 0.5078, 0.959], ["O", 0.2594, 0.1473, 0.7704], ["Hf", 0.7853, 0.379, 0.8183], ["O", 0.0014, 0.0108, 0.6714], ["O", 0.9675, 0.8621, 0.7686], ["Mg", 0.9795, 0.3203, 0.6984], ["O", 0.976, 0.5418, 0.8391], ["O", 0.3775, 0.3737, 0.8472], ["O", 0.8373, 0.5545, 0.7835], ["O", 0.6551, 0.8356, 0.6741], ["O", 0.8315, 0.1587, 0.9588], ["O", 0.3051, 0.6521, 0.672], ["Mg", 0.0204, 0.6692, 0.9354], ["Mg", 0.4887, 0.3234, 0.818], ["N", 0.4334, 0.117, 0.8728], ["O", 0.9868, 0.3068, 0.8542], ["Mg", 0.3069, 0.2065, 0.8699], ["O", 0.5313, 0.0078, 0.7801], ["O", 0.996, 0.6675, 0.7221], ["O", 0.3514, 0.5056, 0.9114], ["O", 0.3229, 0.8291, 0.7176], ["O", 0.168, 0.6475, 0.9075], ["O", 0.3395, 0.6571, 0.9608], ["Mg", 0.1642, 0.0014, 0.939], ["Hf", 0.1843, 0.6817, 0.8207], ["O", 0.8435, 0.8604, 0.7158], ["Mg", 0.3174, 0.4953, 0.698], ["Mg", 0.8073, 0.1396, 0.872], ["Hf", 0.632, 0.2869, 0.8815], ["O", 0.0722, 0.8848, 0.9018], ["O", 0.3791, 0.6931, 0.8011], ["Mg", 0.6672, 0.1731, 0.6922], ["Mg", 0.0046, 0.1746, 0.9356], ["Hf", 0.8514, 0.9537, 0.7578], ["O", 0.2249, 0.8943, 0.7732], ["Hf", 0.4921, 0.3351, 0.7001], ["N", 0.4674, 0.4591, 0.7885], ["O", 0.4801, 0.1529, 0.724], ["O", 0.8526, 0.6743, 0.9559], ["O", 0.504, 0.9849, 0.9593]]}, "definitions": "The barrier for holes is the channel's valence edge less the insulator's, and that for electrons is the insulator's conduction edge less the channel's. By our own rule, the glass's valence edge passes over one filled level for every 20 anions, which in oxides usually puts it 0.2 to 0.7 eV under the highest, and with nitrogen can put it further. Its conduction edge passes over up to as many empty levels that are spread over fewer than ten atoms.", "run_times": ["r²SCAN and HSE06 on the channel's crystal (4 atoms): 11 s on 16 vCPUs (Intel Xeon).", "melt, quench and vibrations of the glass with PET-MAD, 6 runs (112 atoms): 1,973 to 2,738 s each on 4 vCPUs (AMD EPYC).", "r²SCAN relaxation of the glass in the DFT code, 6 runs (112 atoms): 167 to 360 s each on 16 vCPUs (AMD EPYC, Intel Xeon).", "levels of the glass in the DFT code, once with HSE06 and twice with dielectric-dependent PBE0, 6 runs (112 atoms): 385 to 897 s each on 16 vCPUs (AMD EPYC, Intel Xeon).", "melt and quench of the insulator on the channel with PET-MAD, 10 runs (293 atoms): 694 to 1,931 s each on 16 vCPUs (AMD EPYC, Intel Xeon).", "r²SCAN relaxation of the stack in the DFT code, 10 runs (383 atoms): 465 to 1,426 s each on 16 vCPUs (Intel Xeon)."]}